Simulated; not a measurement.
{"formula": "K2Sn2Ge2O7", "space_group": "P-3m1", "property": "Bader charges", "method": {"name": "r²SCAN, with Bader's analysis of the density", "program": "our DFT code", "known_error": "In our tests on over 100 crystals, our DFT code's and VASP's mean charges of an element differed by 0.01 e in the median, and by about 0.3 e at most, in perchlorates, where our DFT code's match a calculation with all the electrons."}, "notes": ["Sites are numbered by element in the order of the structure's list, and are given only where an element's atoms differ by 0.05 e or more.", "A Bader charge is not an oxidation state: in a salt it's usually smaller, and in an alloy it also counts how the atoms share the space.", "Our own script averages the atoms' charges, and gives any maximum of the density on a bond between two like atoms of a non-metal or metalloid to those atoms.", "The values leave out spin–orbit coupling.", "The remaining notes are on the crystal's structure and ground state.", "The gap in r²SCAN is typically 20 to 30% too narrow, by our tests."], "structure": {"cell": {"a": 5.713, "c": 7.824}, "sites": [["K", "2d", "1/3", "2/3", 0.4082], ["Sn", "2d", "1/3", "2/3", 0.8698], ["Ge", "2c", 0, 0, 0.2244], ["O", "1a", 0, 0, 0], ["O", "6i", 0.1675, 0.8325, 0.7054]], "relaxed_in": "r²SCAN", "starting_structure": "a calculated one, made by putting other elements into a structure from the Materials Project or the Crystallography Open Database and relaxing it with the learned potential PET-OMat"}, "values": {"mean_charges_e": {"K": 0.87, "Sn": 1.33, "Ge": 2.48, "O": -1.34}, "charges_of_unlike_sites_e": {"O1": -1.4, "O2": -1.33}, "mean_basin_volumes_Å3": {"K": 19.3, "Sn": 26.1, "Ge": 8.0, "O": 16.3}}, "ground_state": {"method": "r²SCAN", "program": "our DFT code", "energy_above_hull_meV_per_atom": 0, "magnetic_order": "none"}, "notes_on_the_results": {"notes": ["The remaining notes are on the crystal's structure and ground state.", "The crystal's relaxation began in space group P-3 with 13 atoms in the primitive cell, and ended within 0.03 Å of the higher symmetry of space group P-3m1."]}, "run_times": {"this_property": ["Our DFT code, r²SCAN single point with Bader charges (13 atoms, 240 k-points): 18 s on 4 vCPUs (Intel Xeon)."]}}